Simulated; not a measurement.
{"formula": "Rb2CePa2Te6", "space_group": "C2/m", "property": "band gap", "method": {"name": "HSE06, without phonons or spin–orbit coupling", "program": "dft", "known_error": "We have no test on such magnets, and in our tests on four magnetic dioxides of actinides HSE06 missed the measured gap by 0.3 eV on average."}, "notes": ["The least direct gap is taken within one spin.", "HSE06 with spin–orbit coupling isn't set up here for magnets.", "Spin–orbit coupling, which is left out, splits a partly filled f shell, and may change this gap markedly.", "Coordinates of k are in the reciprocal axes of the conventional cell.", "The remaining notes are on the crystal's structure and ground state.", "Few compounds of Pa have been made, so a missing competing phase is likelier than usual.", "r²SCAN leaves the 4f electron of trivalent Ce at the Fermi level, which can make an insulator a metal. A partly filled 4f shell has several states in r²SCAN, and a calculation can end in one that is up to 0.1 eV per atom above the lowest.", "A partly filled 5f shell has several states in r²SCAN, and a calculation can end in one that is up to 0.1 eV per atom above the lowest, with another gap and another ranking of the magnetic orders. In our tests, r²SCAN's volumes for metals with moments on uranium, plutonium or americium ran from 6% too small to 15% too large.", "The ground state's moments on protactinium are the spins alone, without the orbital moments that spin–orbit coupling brings. The real moments on protactinium, and their order, may be quite different, and in many such metals they vanish.", "DFT can miss strong correlation in the 5f bands of protactinium, so the real states at the Fermi level may be quite different.", "r²SCAN+rVV10 can give a metal moments that are too large, or that the real one lacks, and can choose the wrong order."], "caution": "The crystal's structure or ground state is in some doubt; see the notes after the results.", "values": {"band_gap_eV": 0.06, "gap_type": "indirect, but nearly direct", "valence_top_at": "zone-boundary point k = (0, 1, 0)", "conduction_bottom_at": "zone-boundary point k = (0.5, 0.5, −0.5)", "least_direct_gap_eV": 0.07, "least_direct_gap_at": "zone-boundary point k = (0, 1, 0)", "band_gap_with_spin_orbit_eV": null}, "structure": {"cell": {"a": 7.815, "b": 13.629, "c": 8.971, "beta": 106.79}, "sites": [["Rb", "4g", 0, 0.1635, 0], ["Ce", "2c", 0, 0, 0.5], ["Pa", "4h", 0, 0.3314, 0.5], ["Te", "4i", 0.277, 0, 0.2951], ["Te", "8j", 0.2398, 0.169, 0.7068]], "relaxed_in": "r²SCAN+rVV10", "starting_structure": "a calculated one from the Alexandria database"}, "ground_state": {"method": "r²SCAN+rVV10", "program": "dft", "energy_above_hull_meV_per_atom": 36, "band_gap_eV": 0.0, "band_gap_with_spin_orbit_eV": 0.0, "magnetic_order": "ferromagnetic", "kind_of_order_is_decided_in_this_method": false}, "notes_on_the_results": {"notes": ["Both edges belong to the majority spin.", "The remaining notes are on the crystal's structure and ground state.", "The magnetic order is undecided, since an order that lay near or below parallel spins in rougher runs has no final run on this structure.", "A distortion to a lower symmetry shifts atoms by up to 0.03 Å, which is averaged out in the structure that is given.", "Spin–orbit coupling takes the ground state's density of states at the Fermi level from 0.48 to 0.60 per eV per atom."]}, "run_times": {"this_property": ["HSE06 single point with band energies, 3 runs (11 atoms, 40 k-points, spin-polarised): from 24 min (bands at 4 k-points) to 1.8 h (bands at 7 k-points) on 32 vCPUs, summing to 3.9 h.", "PBEsol+U single point, 2 runs (11 atoms, 8 k-points, spin-polarised): 16 s to 3.5 min each on 4 vCPUs (AMD EPYC).", "PBEsol+U search for the lowest filling of the orbitals (11 atoms, 8 k-points, spin-polarised, light settings): 2.4 min on 4 vCPUs (AMD EPYC).", "Together these used 125 vCPU-hours."]}}